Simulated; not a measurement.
{"formula": "Ba2Y3Si2O8F5", "space_group": "Pba2", "property": "Bader charges", "method": {"name": "r²SCAN, with Bader's analysis of the density", "program": "our DFT code", "known_error": "In our tests on over 100 crystals, our DFT code's and VASP's mean charges of an element differed by 0.01 e in the median, and by about 0.3 e at most, in perchlorates, where our DFT code's match a calculation with all the electrons."}, "notes": ["A Bader charge is not an oxidation state: in a salt it's usually smaller, and in an alloy it also counts how the atoms share the space.", "Our own script averages the atoms' charges, and gives any maximum of the density on a bond between two like atoms of a non-metal or metalloid to those atoms.", "The remaining notes are on the crystal's structure and ground state.", "The gap in r²SCAN is typically 20 to 30% too narrow, by our tests."], "structure": {"cell": {"a": 8.874, "b": 12.647, "c": 5.095}, "sites": [["Ba", "4c", 0.1414, 0.2945, 0], ["Y", "2a", 0, 0, 0.0042], ["Y", "4c", 0.1781, 0.5609, 0.444], ["Si", "4c", 0.0766, 0.8429, 0.4386], ["O", "4c", 0.0825, 0.8581, 0.7536], ["O", "4c", 0.0885, 0.1264, 0.3176], ["O", "4c", 0.1222, 0.7259, 0.3339], ["O", "4c", 0.1873, 0.9259, 0.2804], ["F", "2b", 0, 0.5, 0.1551], ["F", "4c", 0.0622, 0.4102, 0.6093], ["F", "4c", 0.2273, 0.0779, 0.8436]], "relaxed_in": "r²SCAN", "starting_structure": "a measured one from the Crystallography Open Database"}, "values": {"mean_charges_e": {"Ba": 1.68, "Y": 2.34, "Si": 3.3, "O": -1.6, "F": -0.83}, "mean_basin_volumes_Å3": {"Ba": 24.3, "Y": 12.1, "Si": 2.8, "O": 15.3, "F": 14.6}}, "ground_state": {"method": "r²SCAN", "program": "our DFT code", "energy_above_hull_meV_per_atom": 3, "magnetic_order": "none"}, "run_times": {"this_property": ["Our DFT code, r²SCAN single point with Bader charges (40 atoms, 72 k-points): 39 s on 16 vCPUs (AMD EPYC)."]}}